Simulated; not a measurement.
{"formula": "YAl2", "space_group": "Fd-3m", "property": "the elastic constants, and the bulk, shear and Young's moduli", "method": {"name": "small strains, starting from the crystal as relaxed in BEEF-vdW", "program": "VASP 6.6.1", "run_in": "BEEF-vdW", "as_run": ["VASP strained the relaxed crystal, in BEEF-vdW."], "in_general": "The cell is strained slightly along each independent direction, its atoms are relaxed, and the elastic constants are read from the stresses, in the ground state's own method and magnetic order. The moduli are Hill's means for a dense polycrystal at 0 K. They say how a perfect crystal gives at first, and nothing of when it yields or breaks. Our DFT code, VASP or ABINIT gives the forces and stresses, and our own scripts fit the constants to them. Outside our DFT code they also relax the atoms, and they correct VASP's stress for its cutoff."}, "notes": ["VASP strained the relaxed crystal, in BEEF-vdW."], "values": {"bulk_modulus_in_GPa": 83, "shear_modulus_in_GPa": 63, "Young's_modulus_in_GPa": 152}, "structure": {"origin_choice": 2, "cell": {"a": 7.862}, "sites": [["Y", "8a", 0.125, 0.125, 0.125], ["Al", "16d", 0.5, 0.5, 0.5]], "relaxed_in": "BEEF-vdW", "starting_structure": "a calculated one from the Materials Project"}, "notes_on_the_results": {"notes": ["Elastic constants in GPa (atoms relaxed under strains of about 2%): C₁₁ = 179, C₁₂ = 35.2, C₄₄ = 58.3.", "A polycrystal, by Hill's mean: bulk modulus 83.2 GPa, shear modulus 63.4 GPa, Young's modulus 152 GPa, Poisson's ratio 0.20."]}, "run_times": {"this_calculation": ["The learned potential PET-OMat, finite-difference Hessian to precondition DFT's relaxation, 2 runs (6 atoms): 9 s each on 4 vCPUs (AMD EPYC).", "VASP, BEEF-vdW relaxation in a fixed cell for the elastic constants, 2 runs (6 atoms, 12×12×12 k-mesh): 12 min (4 steps) and 19 min (7 steps) on 16 vCPUs (AMD EPYC).", "Together these used 8.2 vCPU-hours."]}}